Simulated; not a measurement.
{"formula": "SrAgIrF6", "space_group": "P-31c", "property": "Bader charges", "method": {"name": "r²SCAN, with Bader's analysis of the density", "program": "our DFT code", "known_error": "In our tests on over 100 crystals, our DFT code's and VASP's mean charges of an element differed by 0.01 e in the median, and by about 0.3 e at most, in perchlorates, where our DFT code's match a calculation with all the electrons."}, "notes": ["A Bader charge is not an oxidation state: in a salt it's usually smaller, and in an alloy it also counts how the atoms share the space.", "Our own script averages the atoms' charges, and gives any maximum of the density on a bond between two like atoms of a non-metal or metalloid to those atoms.", "The values leave out spin–orbit coupling.", "The remaining notes are on the crystal's structure and ground state.", "r²SCAN puts Cu's and Ag's filled d levels too high, so such a compound's gap is typically 1 to 2 eV too narrow, and can close.", "With spin–orbit coupling a gap in r²SCAN is usually too narrow, so it needn't be nearer the real one than the gap without."], "caution": "The crystal's structure or ground state is in some doubt; see the notes after the results.", "structure": {"cell": {"a": 6.322, "c": 7.324}, "sites": [["Ag", "2b", 0, 0, 0], ["Sr", "2c", "1/3", "2/3", 0.25], ["Ir", "2d", "2/3", "1/3", 0.25], ["F", "12i", 0.0542, 0.3839, 0.6206]], "relaxed_in": "r²SCAN", "starting_structure": "a calculated one from the Alexandria database"}, "values": {"mean_charges_e": {"Ag": 0.81, "Sr": 1.75, "Ir": 1.67, "F": -0.71}, "mean_basin_volumes_Å3": {"Ag": 19.7, "Sr": 17.2, "Ir": 14.4, "F": 12.6}}, "ground_state": {"method": "r²SCAN", "program": "our DFT code", "energy_above_hull_meV_per_atom": 76, "magnetic_order": "none"}, "notes_on_the_results": {"notes": ["The remaining notes are on the crystal's structure and ground state.", "The crystal's relaxation moved far from the starting structure."]}, "run_times": {"this_property": ["Our DFT code, r²SCAN single point with Bader charges (18 atoms, 180 k-points): 20 s on 4 vCPUs (AMD EPYC)."]}}